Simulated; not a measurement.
{"formula": "Li2Cu3SbO8", "space_group": "R-3", "property": "Bader charges", "method": {"name": "r²SCAN, with Bader's analysis of the density", "program": "our DFT code", "known_error": "In our tests on over 100 crystals, our DFT code's and VASP's mean charges of an element differed by 0.01 e in the median, and by about 0.3 e at most, in perchlorates, where our DFT code's match a calculation with all the electrons."}, "notes": ["Sites are numbered by element in the order of the structure's list, and are given only where an element's atoms differ by 0.05 e or more.", "A Bader charge is not an oxidation state: in a salt it's usually smaller, and in an alloy it also counts how the atoms share the space.", "Our own script averages the atoms' charges, and gives any maximum of the density on a bond between two like atoms of a non-metal or metalloid to those atoms.", "The values leave out spin–orbit coupling.", "The remaining notes are on the crystal's structure and ground state.", "In our tests on oxides and fluorides of Cu or Ag that is beyond divalent, the gap in r²SCAN was typically 45 to 65% narrower than HSE06's, which may itself be too wide."], "structure": {"cell": {"a": 5.904, "c": 15.13}, "sites": [["Li", "6c", 0, 0, 0.3679], ["Cu", "9d", 0.5, 0, 0.5], ["Sb", "3a", 0, 0, 0], ["O", "6c", 0, 0, 0.2141], ["O", "18f", 0.0298, 0.4352, 0.7427]], "relaxed_in": "r²SCAN", "starting_structure": "a calculated one, made by putting other elements into a structure from the Materials Project or the Crystallography Open Database and relaxing it with the learned potential PET-OMat"}, "values": {"mean_charges_e": {"Li": 0.92, "Cu": 1.34, "Sb": 3.03, "O": -1.11}, "charges_of_unlike_sites_e": {"O1": -0.91, "O2": -1.18}, "mean_basin_volumes_Å3": {"Li": 3.5, "Cu": 8.7, "Sb": 8.8, "O": 13.8}}, "ground_state": {"method": "r²SCAN", "program": "our DFT code", "energy_above_hull_meV_per_atom": 35, "magnetic_order": "none"}, "run_times": {"this_property": ["Our DFT code, r²SCAN single point with Bader charges (14 atoms, 320 k-points): 37 s on 4 vCPUs (Intel Xeon)."]}}